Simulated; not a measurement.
{"formula": "Rb4OBrCl", "space_group": "Cmcm", "property": "spin–orbit splittings at the band edges", "method": {"name": "r²SCAN with spin–orbit coupling", "program": "dft", "known_error": "In our tests on 11 semiconductors with no atom heavier than tellurium, r²SCAN's split-off energies were typically 5% under the measured ones (in Carrier and Wei, arXiv:cond-mat/0403409), while its gaps are usually too narrow, and its spin splittings have had only one test against measurement (Sakano et al., arXiv:1205.3005)."}, "notes": ["The bands, and so the gap, were made self-consistent with spin–orbit coupling, with no atom moved.", "The crystal has an inversion, which with time reversal keeps every level twofold, so no band's spins are split."], "caution": "The crystal's structure or ground state is in some doubt; see the notes after the results.", "structure": {"cell": {"a": 7.56, "b": 16.817, "c": 7.569}, "sites": [["Rb", "4c", 0, 0.089, 0.25], ["Rb", "4c", 0, 0.4045, 0.25], ["Rb", "8d", 0.25, 0.25, 0], ["O", "4c", 0, 0.2471, 0.25], ["Br", "4c", 0, 0.6072, 0.25], ["Cl", "4c", 0, 0.888, 0.25]], "relaxed_in": "r²SCAN+rVV10", "starting_structure": "a calculated one from the Alexandria database"}, "values": {"r²SCAN_gap_without_the_coupling_eV": 0.89, "r²SCAN_gap_with_the_coupling_eV": 0.89, "valence_top_at": "Γ", "conduction_bottom_at": "Γ", "valence_spin_splitting_meV": 0, "valence_spin_splitting_coefficient_α_eV_Å": 0, "conduction_spin_splitting_meV": 0, "conduction_spin_splitting_coefficient_α_eV_Å": 0}, "ground_state": {"method": "r²SCAN+rVV10", "program": "dft", "energy_above_hull_meV_per_atom": 35, "magnetic_order": "none"}, "notes_on_the_results": {"notes": ["Without the coupling, neither edge is a threefold level that lies clear of the other bands, so no split-off energy is given.", "The remaining notes are on the crystal's structure and ground state.", "At its size, the gap in r²SCAN+rVV10 is typically 20 to 40% too narrow, by our tests, and can be under half the real one."]}, "run_times": {"this_property": ["r²SCAN single point, 2 runs (14 atoms): 16 s (3×3×3 k-mesh) and 33 s (90 k-points) on 4 vCPUs (Intel Xeon).", "r²SCAN single point with band energies (14 atoms, 48 k-points, bands at 76 k-points): 24 s on 16 vCPUs (Intel Xeon).", "r²SCAN single point with band energies, 3 runs (14 atoms, 48 k-points): from 24 s (bands at 5 k-points) to 28 s (bands at 7 k-points) on 4 vCPUs (Intel Xeon), summing to 78 s.", "r²SCAN+SOC single point with band energies (14 atoms, 36 k-points, with a search for the band edges over many further k-points): 34 s on 16 vCPUs (Intel Xeon).", "Together these used 24 vCPU-minutes."]}}